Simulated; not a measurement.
{"formula": "MnTe2", "space_group": "Pnnm", "property": "phonon-limited electrical resistivity", "method": {"name": "An attempt at harmonic phonons and their coupling to each spin's electrons by linear response in PBEsol, without spin–orbit coupling, and then at the Boltzmann equation with the spins held as they came out, whose result our own script scales to the converged plasma energies", "program": "dft"}, "notes": ["Magnons and disorder of the spins are left out. They add to the resistivity and mix the two spins' currents, the more so the nearer the ordering temperature is, which isn't calculated here.", "These numbers are for spins that are held in order, which can itself make directions differ. If the real crystal orders only below 300 K, or not at all, then at 300 K its current isn't polarised, and any disordered moments may scatter more than the phonons do.", "It's in PBEsol since we don't run r²SCAN's linear response on magnets.", "The remaining notes are on the crystal's structure and ground state.", "r²SCAN can give a metal moments that are too large, or that the real one lacks, and can choose the wrong order.", "r²SCAN's large moments on Mn made several metals' volumes over 5% too large in our tests."], "caution": "Some of these results are doubtful; see the notes after them.", "values": {"resistivity_300K_microohm_cm": null}, "structure": {"cell": {"a": 5.733, "b": 6.959, "c": 4.289}, "sites": [["Mn", "2a", 0, 0, 0], ["Te", "4g", 0.1937, 0.3786, 0]], "relaxed_in": "r²SCAN", "starting_structure": "a calculated one from the Materials Cloud three-dimensional crystals database, as copied in the data set Massive Atomic Diversity"}, "ground_state": {"method": "r²SCAN", "program": "dft", "energy_above_hull_meV_per_atom": 26, "magnetic_order": "antiferromagnetic"}, "notes_on_the_results": {"notes": ["No value is given. PBEsol loses or turns 66% of its moments, so the response would be of another state than the ground state's. Either state may be the real one.", "PBEsol relaxes it to a rather different crystal. The run's numbers follow all the same. They may be far off.", "The DFT code relaxed the crystal again in PBEsol, starting from the ground state's magnetic order, where its volume is 25.7% smaller, its cell's proportions change by 10% and its atoms move by up to 0.20 Å. The moments within its atoms' spheres are 66% below the ground state's. Linear response gave its harmonic phonons and their coupling to each spin's electrons, on a mesh that stands for a supercell 11 Å wide.", "With the spins held as they came out, the Boltzmann equation gives a perfect crystal 60.7 μΩ cm from phonons at 300 K, as the inverse of its mean conductivity. It is 62.3 along a, 61.6 along b and 58.3 along c. The mean free path, weighted by the current, is 11.9 nm.", "Carriers, in PBEsol: those of each spin have a plasma energy of 1.22 eV and 0.11 states per eV per atom, with λ = 0.15 and λ_tr = 0.17. λ_tr counts each collision by how much it turns the current.", "By Ziman's formula, each spin's conductivity goes as its plasma energy squared over λ_tr. If only phonons scatter, and no collision flips a spin, the current's spin polarisation is then 0% in size in the mean over directions, and up to 30% along the best one. It has no sign, since neither spin is clearly the majority.", "By Drude's formula, the resistivity is scaled from the plasma energies on the Fermi surface's mesh to the converged ones. On half as many points along each axis of that mesh, it differs by up to 4%. For any spin that carries much of the current, the full mesh's density of states is within 3% of the converged one. The phonons' own mesh wasn't refined. At q = (0, 0, 0.5), q = (0, 0.5, 0), q = (0, 0.5, 0.5), q = (0.5, 0, 0.5), q = (0.5, 0.5, 0) and q = (0.5, 0.5, 0.5) in the reciprocal axes of the cell that is given, where a distortion would double the primitive cell, the phonons are merely interpolated, so an instability there could be missed.", "The remaining notes are on the crystal's structure and ground state.", "Another structure of this formula, a measured one (COD 1011352) in space group Pa-3, lies 26 meV per atom below the crystal."], "on_the_method": {"known_error": "It leaves out magnons and disorder of the spins, and in our tests it gave 0.24 to 0.79 times the measured resistivities of seven magnets that are ordered at 300 K, and Fe's current a polarisation of 21%, against 77% measured in a film (arXiv:2412.20531). Those runs had passed the checks that this one failed."}}, "run_times": {"this_property": ["PBEsol single point, 2 runs (6 atoms, spin-polarised): 7 s (48 k-points) and 27 s (672 k-points) on 4 vCPUs (AMD EPYC).", "PBEsol relaxation, 2 runs (6 atoms, spin-polarised): 10 s (280 k-points, 4 steps) and 18 s (224 k-points, 10 steps) on 16 vCPUs (AMD EPYC).", "PBEsol DFPT electron–phonon coupling with its ground state and Boltzmann resistivity (6 atoms, 324 k-points, 12-point q-mesh, 6,144-point fine k- and q-mesh, spin-polarised): 12 min on 60 vCPUs (AMD EPYC).", "Together these used 12 vCPU-hours."]}}